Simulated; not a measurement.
{"formula": "Y12Ni6Sb", "space_group": "Im-3", "property": "Mössbauer parameters", "of": {"nucleus": "121Sb"}, "method": {"name": "r²SCAN", "program": "dft", "known_error": "In our tests its isomer shifts missed 16 measured ones by 0.5 mm/s on average, and its quadrupole couplings missed 83 measured ones of various elements, three of them Sb's, by 10% in the median."}, "notes": ["The parameters are for atoms at rest. Velocities are for the γ ray of 37.13 keV.", "The hyperfine field rests on the calculated magnetic order, leaves out its orbital and dipolar parts, and isn't given as a value. At Sb in Pd₂MnSb it was 15% too large (Phys. Rev. C 13, OSTI 7362589).", "The isomer shift is against InSb, from the density at the nucleus by a straight line that is fitted to the measured shifts of 16 sites. In our tests that line put InSb itself at +0.47 mm/s, and not at zero. How well it ranks similar crystals hasn't been tested.", "The values leave out spin–orbit coupling."], "caution": "The crystal's structure or ground state is in some doubt; see the notes after the results.", "values": {"sites": {"Sb": {"isomer_shift_mm_per_s": 1.56, "quadrupole_coupling_mm_per_s": 0, "contact_hyperfine_field_T": null}}}, "structure": {"cell": {"a": 9.74}, "sites": [["Y", "24g", 0, 0.1891, 0.3064], ["Ni", "12e", 0.1214, 0, 0.5], ["Sb", "2a", 0, 0, 0]], "relaxed_in": "r²SCAN", "starting_structure": "a calculated one from the Alexandria database"}, "ground_state": {"method": "r²SCAN", "program": "dft", "energy_above_hull_meV_per_atom": 0, "magnetic_order": "ferromagnetic", "kind_of_order_is_decided_in_this_method": false}, "notes_on_the_results": {"notes": ["At Sb the calculation gives a contact hyperfine field of +1.6 T, counted as positive along the crystal's net spin moment.", "By Löwdin's projections, Sb's valence shell holds 1.57 s and 4.01 p electrons. These counts move charge from anions to cations, so they compare only between sites with like neighbours, and to about 0.03 electron. In a few test crystals an s electron was worth about −19 mm/s of shift, and a p electron +1.", "The remaining notes are on the crystal's structure and ground state.", "The magnetic order is undecided, since a rougher run with opposed spins, which are slight within the atomic spheres, ended near or below parallel spins and wasn't followed up. DFT often gives a metal weak moments that the real one lacks, so this one's may not be real."]}, "run_times": {"this_property": ["r²SCAN single point with electric field gradients, 2 runs (19 atoms, spin-polarised): 44 s (6×6×6 k-mesh) and 76 s (8×8×8 k-mesh) on 16 vCPUs (AMD EPYC).", "r²SCAN single point (19 atoms, 6×6×6 k-mesh, spin-polarised): 81 s on 16 vCPUs (AMD EPYC).", "Together these used 54 vCPU-minutes."]}}